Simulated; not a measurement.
{"formula": "MnPS3", "space_group": "C2/m", "property": "the paramagnet's gap, local moments and mass enhancement, from its d electrons' repulsion", "method": {"name": "DFT+DMFT, starting from the crystal as relaxed in r²SCAN+rVV10", "program": "w2dynamics 1.1.5; Quantum ESPRESSO 7.5; TRIQS 4.0.2", "settings": {"double_counting": "following", "kelvin": 600, "anion_u": true}, "run_in": "r²SCAN+DMFT at 600 K", "by_quantity": ["band gap: r²SCAN+DMFT at 600 K, paramagnetic"], "in_general": "Dynamical mean-field theory solves open d shells' density–density repulsion by quantum Monte Carlo, without magnetic order, spin–orbit coupling or correlations between atoms. It starts from DFT, with a fixed U lowering anions' p levels. U is from linear response (±0.5 eV), and J 70% of the atom's. Gaps are mostly within 1 eV of measurement (Fe₂O₃'s is nearly doubled), γ within about threefold. Some Mott insulators stay metallic. Its bands are r²SCAN's, or PBEsol's if that loop fails, lets a d count run away or loses a high spin. In our tests its gaps on r²SCAN's and PBEsol's bands differed by up to about 0.8 eV, either way. On r²SCAN's its γ was lower in 9 of 10 metals, typically by 15%, and so further below measurement in 8. On r²SCAN's bands over a third of the high-spin oxides of Mn, Fe and Co didn't settle, and so got no values. On PBEsol's, the fluoride MnF₂'s gap is 2 to 4 eV too narrow. Quantum ESPRESSO gives the bands and U. TRIQS gives the orbitals and lattice sums, and w2dynamics the Monte Carlo, which TRIQS repeats. Our own scripts run the loop, fit the self-energy, and derive gaps, masses and γ.", "caveats": ["A broad band may give none, though it holds many states. The gap is found from a self-energy that is continued from imaginary frequencies, so gaps that differ by under about 0.4 eV may differ only by noise.", "Hund's coupling, the double counting and the use of a U on anions were chosen here to suit measured gaps, masses and heat capacities, perhaps including this crystal's."]}, "structure": {"cell": {"a": 6.03, "b": 10.45, "c": 6.781, "beta": 107.02}, "sites": [["Mn", "4g", 0, 0.1673, 0], ["P", "4i", 0.4438, 0, 0.8305], ["S", "4i", 0.2558, 0, 0.248], ["S", "8j", 0.2449, 0.3373, 0.2497]], "relaxed_in": "r²SCAN+rVV10", "starting_structure": "a calculated one from the Materials Project"}, "values": {"paramagnet's_state_by_DMFT_(insulator_semimetal_bad_metal_damped_metal_or_Fermi_liquid)": "insulator", "paramagnet's_gap_by_DMFT_in_eV": 2.5, "magnetic_ions'_share_of_the_states_at_the_poorer_edge_of_the_gap_by_DMFT_taken_as_0_if_there_is_no_gap_or_a_wide_band_sets_it_in_%": 45, "mass_enhancement_by_DMFT": null, "electronic_heat_capacity_coefficient_γ_by_DMFT_per_formula_unit_in_mJ/(mol_K²)": null, "paramagnet's_largest_lasting_local_moment_along_one_axis_by_DMFT_in_μB": 4.8, "largest_instantaneous_local_moment_along_one_axis_by_DMFT_in_μB": 4.78}, "notes_on_the_results": {"notes": ["DFT+DMFT of the paramagnet at 600 K, by w2dynamics and TRIQS on Quantum ESPRESSO's r²SCAN bands without spin (with a GGA's pseudopotentials). A fixed U, from linear response in other compounds, acts on the p shells: 2 eV on P and 3 eV on S. The d shells have U from linear response in PBEsol and J at 70% of the free atom's: 5.8 and 0.76 eV for Mn.", "The paramagnet is an insulator, with a gap of 2.5 eV, where the bands have none. In their nearest 0.5 eV, the main bodies of states are 45% Mn d on the filled side and 45% Mn d on the empty one.", "Mn's d shell holds 5.14 electrons with its share of the bonds (5.74 in the bands), and that number fluctuates by ±0.45. Electrons in each orbital (x lies along a, and z at right angles to a and b): t₂g 1.00; t₂g 1.00; t₂g (dz²) 1.01; eg 1.06; eg 1.06.", "Mn's moment is 4.78 μB at any instant, as a root mean square along one axis, and 4.76 μB of that lasts rather than being screened. Its d states peak at about −3.9, −1.6, +2.3 and +3.3 eV from the middle of the gap. Peaks that lie over 1 eV away are rough, and may merge. A broad band may give none, though it holds many states. The gap is found from a self-energy that is continued from imaginary frequencies, so gaps that differ by under about 0.4 eV may differ only by noise."]}, "run_times": {"this_calculation": ["Quantum ESPRESSO, DFPT@PBEsol linear-response Hubbard U with its ground state (10 atoms, 1 perturbed atom, coarse k- and q-meshes): 2.4 min on 16 vCPUs (AMD EPYC)."]}}